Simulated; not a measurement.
{"formula": "CaMg4Ag", "space_group": "Pmma", "property": "surface energy and work function", "of": {"face": "(0 0 1)", "termination": "Ca, with 2 Mg at 0.72 Å beneath it as cut"}, "method": {"name": "r²SCAN on a slab", "program": "dft", "known_error": "In our r²SCAN tests, work functions were 0.2 eV too low on average and up to 0.7 (37 faces of 16 crystals), and five elements' mean surface energies within 21% of measurement; compounds' are untested."}, "notes": ["The surface stress is rough: in our test on one face of a metal, it went from 0.8 to 1.9 N/m with the mesh and the thickness.", "The cut breaks 20.9 Ca–Mg (3.59 Å), 5.2 Ca–Ag (3.07 Å) and 5.2 Mg–Mg (3.21 Å) bonds per nm², for the two new faces together.", "The slab is bare and stoichiometric. A learned potential (PET-OMat) chose its cut and starting positions, from which r²SCAN relaxed it. A reconstruction may have been missed, and no other thickness was tried."], "values": {"surface_energy_J_per_m2": 0.7, "work_function_eV": 3.07, "tensile_surface_stress_averaged_over_directions_N_per_m": 0.3, "outer_atoms_move_out_from_slab_middle_A": {"Ca": -0.16}}, "structure": {"cell": {"a": 8.807, "b": 4.337, "c": 7.694}, "sites": [["Ca", "2e", 0.25, 0, 0.3966], ["Mg", "2a", 0, 0, 0], ["Mg", "2f", 0.25, 0.5, 0.0485], ["Mg", "4j", 0.0594, 0.5, 0.6974], ["Ag", "2e", 0.25, 0, 0.7954]], "relaxed_in": "r²SCAN", "starting_structure": "a calculated one from the Alexandria database", "slab": {"atoms": 24, "thickness_A": 15.4, "surface_cell": {"a": 4.34, "b": 8.81, "gamma": 90.0}}}, "ground_state": {"method": "r²SCAN", "program": "dft", "energy_above_hull_meV_per_atom": 18, "magnetic_order": "none"}, "run_times": {"this_property": ["The learned potential PET-OMat, first guess at the structure, which DFT may not use (12 atoms): 8 s on 4 vCPUs (AMD EPYC).", "The learned potential PET-OMat, screening and relaxations of candidate slabs, 3 runs (at most 112 atoms): from 34 s (1 face) to 3.2 min (13 faces) on 16 vCPUs (AMD EPYC), summing to 4.7 min.", "r²SCAN relaxation in a fixed cell, 6 runs (cell with vacuum): from 43 s (24 atoms, 45 k-points, 4 steps) to 2.9 min (48 atoms, 27 k-points, 4 steps) on 16 vCPUs, summing to 8.1 min.", "r²SCAN single point, 11 runs: from 24 s (12 atoms, 832 k-points) to 3.6 min (48 atoms, 52 k-points, cell with vacuum) on 16 vCPUs (Intel Xeon), summing to 15 min.", "Together these used 7.5 vCPU-hours.", "These runs were for 6 cuts of its faces together."]}}